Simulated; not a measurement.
{"formula": "Rb2U(PO4)2", "space_group": "P-3", "property": "effective masses", "method": {"name": "r²SCAN+U without spin–orbit coupling or phonons, as the bare bands' conductivity masses, averaged over each edge's carriers at 300 K", "program": "The DFT code and BoltzTraP2 26.3.1"}, "notes": ["A carrier's mass is the harmonic mean over directions.", "The distance to the next band is the least at one k-point, among the states within 0.1 eV of the edge.", "The masses are averaged over magnetic domains.", "A density-of-states mass is that of one band with both spins which would hold as many carriers.", "The moments are held in their order, which a real crystal may have lost at 300 K. Another order, even of nearly the same energy, can halve or double a heavy mass.", "Values are capped at 50 mₑ. A heavier mass is only rough, and the interpolation's noise can make it far too light.", "These masses can depend strongly on the U, and with the same U two codes differed by a quarter in one of our tests. Real carriers in such a crystal may hop as small polarons, which are left out.", "In reality an actinide's 5f bands are much changed by spin–orbit coupling and by correlation, which are left out, so the figures for any edge that is made of them are only a rough guide.", "The remaining notes are on the crystal's structure and ground state.", "The ground state's moments on uranium are the spins alone, without the orbital moments that spin–orbit coupling brings. The real moments on uranium, and their order, may be quite different, or they may vanish.", "In our tests on UO₂, CeO₂ and CeF₃, the gap in r²SCAN+U was about 1 to 3 eV too narrow (against the measured gaps in Chen and Kaltsoyannis, J. Phys. Chem. C 126, 11426, 2022; Lukens et al., Chemical Science, 2023; and Itoh et al., Journal of Luminescence, 2009).", "With spin–orbit coupling a gap in r²SCAN+U is usually too narrow, so it needn't be nearer the real one than the gap without.", "r²SCAN+U can choose the wrong magnetic order, or give one to a crystal that really has none."], "caution": "Some of these results are doubtful; see the notes after them.", "structure": {"cell": {"a": 5.388, "c": 9.553}, "sites": [["Rb", "2d", "1/3", "2/3", 0.3524], ["U", "1a", 0, 0, 0], ["P", "2d", "1/3", "2/3", 0.8028], ["O", "2d", "1/3", "2/3", 0.6446], ["O", "6g", 0.0932, 0.3749, 0.86]], "relaxed_in": "r²SCAN+U (U = 1 eV on uranium)", "starting_structure": "a guess, made by putting other elements into another crystal's structure, and relaxing or resizing it with learned potentials"}, "values": {"electron_mass_mₑ": 13, "electron_masses_by_direction_mₑ": {"in the ab plane": 8.8, "along c": "over 50"}, "electron_density_of_states_mass_mₑ": 10, "effective_density_of_conduction_states_at_300_K_per_cm3": 8.1e+20, "conduction_bottom_at": "M", "distance_to_the_next_conduction_band_of_its_spin_eV": 0.04, "distance_to_the_conduction_bottom_of_the_other_spin_eV": 0.77, "hole_mass_mₑ": 29, "hole_masses_by_direction_mₑ": {"in the ab plane": 20, "along c": "over 50"}, "hole_density_of_states_mass_mₑ": 13, "effective_density_of_valence_states_at_300_K_per_cm3": 1.2e+21, "valence_top_at": "L", "distance_to_the_next_valence_band_of_its_spin_eV": 0.18, "distance_to_the_valence_top_of_the_other_spin_eV": 1.99}, "ground_state": {"method": "r²SCAN+U", "program": "dft", "energy_above_hull_meV_per_atom": 0, "magnetic_order": "ferromagnetic", "kind_of_order_is_decided_in_this_method": false}, "notes_on_the_results": {"notes": ["The conduction band comes within 0.02 eV of its bottom at L too.", "Electrons, whose edge lies at M: 8.82 mₑ in the ab plane and 14000 along c, with a harmonic mean of 13.2. Their band comes within 0.02 eV of that edge at L, where the gap counts as direct. Their density-of-states mass, that of one band with both spins which would hold as many carriers as all their valleys do, is 10.1 mₑ. At the edge's own wavevector, the next band of its spin lies 0.24 eV higher. Among the states within 0.1 eV of the edge, that vertical distance falls to about 0.04 eV. The other spin's edge lies about 0.77 eV higher.", "Holes, whose edge lies at L: 19.5 mₑ in the ab plane and 1200 along c, with a harmonic mean of 29.0. Their density-of-states mass, that of one band with both spins which would hold as many carriers as all their valleys do, is 13.2 mₑ. At the edge's own wavevector, the next band of its spin lies 0.26 eV lower. Among the states within 0.1 eV of the edge, that vertical distance falls to about 0.18 eV. The other spin's edge lies about 1.99 eV lower.", "HSE06 puts the conduction bottom at L, so the electrons' masses may differ from these.", "HSE06 puts the valence top at A, so the holes' masses may differ from these.", "The gap of these bands, 1.96 eV, is well under HSE06's, 3.46, so their edges may be other states than the real ones, or have other shapes.", "The remaining notes are on the crystal's structure and ground state.", "The magnetic order is undecided, since the lowest states are too close to rank with confidence.", "An order of the f orbitals strains the crystal by up to 0.9% and shifts atoms by up to 0.03 Å, which is averaged out in the structure that is given."], "on_the_method": {"known_error": "We have no test on magnets or on bands as narrow as its electrons' and holes', whose masses depend strongly on the functional and the U, and whose real carriers often hop as small polarons."}}, "run_times": {"this_property": ["r²SCAN+U single point with band energies, 4 runs (13 atoms, 168 k-points, spin-polarised): from 52 s (bands at 162 k-points) to 1.7 min (bands at 320 k-points) on 16 vCPUs (Intel Xeon), summing to 5.3 min.", "BoltzTraP2, band interpolation and Boltzmann transport (13 atoms, 5 bands, 254 irreducible k-points): 4 s on 4 vCPUs (AMD EPYC).", "Together these used 86 vCPU-minutes."]}}